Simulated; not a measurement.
{"series": "Exchange of hydroxide, oxide or water for H₂NSO₃⁻, and a proton, to give M(IV) with 1 × sulfamate, at a net charge of 0", "what_changes": "the element M", "about": "These values are gathered from the members' own records, and the series may have further members that aren't given here. A pair of members is compared in the methods that have both. The methods disagree on it if two put it in opposite orders, each by more than any stated margin, and it's otherwise too close to tell if one is within that margin. Signs are counted likewise. A percentage is null where the mean size is within the margin. Agreement between methods doesn't show that they're right.", "quantities": [{"quantity": "log₁₀ K of exchange, with 12 outer waters", "methods_and_checks": ["Single points in def2-TZVPD and SMD water, with any CCSD(T) in a local approximation (DLPNO) and near its basis limit, on B3LYP-D4's structures and vibrations of the lowest forms that a learned potential proposed, at 25 °C. Any CCSD(T) has ωB97M-V's outer waters. All methods share their arrangements, which scatter by about 6 kJ/mol a solute, so small differences between members may be chance. We found too few measured constants of this sort to check it. As a rough guide, this is the check of our binding constants. Against 553 binding constants that were measured, or follow from measured constants, ωB97M-V's values with 12 outer waters were 2.5 powers of ten off on average (50% of their mean size), with a mean error of +1.8.", {"for": ["Ti"], "about": "The local approximation can err more for a metal's oxo ions than for other species. On seven such reactions it was within 0.04 eV of canonical CCSD(T) for four, and off by 1.0, 2.2 and 2.3 powers of ten for the rest, the last being for HMnO₄'s pKa with no outer waters, which it puts at −2.0 against the canonical −4.3 (about 50% off)."}], "members": [{"member": "Ti", "note": "[Ti(OH)₄(H₂O)₂] + H₂NSO₃⁻ + H⁺ ⇌ [Ti(H₂NSO₃)(OH)₃(H₂O)₂] + H₂O.", "ωB97M-V": 6.9, "PBE0-D3(BJ)": 6.9, "r²SCAN-D4": 5.3, "CCSD(T)": 8.0}, {"member": "Zr", "note": "[Zr(OH)₄(H₂O)₂] + H₂NSO₃⁻ + H⁺ ⇌ [Zr(H₂NSO₃)(OH)₃(H₂O)₃].", "ωB97M-V": 6.4, "PBE0-D3(BJ)": 4.7, "r²SCAN-D4": 4.7, "CCSD(T)": 6.7}, {"member": "Hf", "note": "[Hf(OH)₄(H₂O)₂] + H₂NSO₃⁻ + H⁺ ⇌ [Hf(H₂NSO₃)(OH)₃(H₂O)₂] + H₂O.", "ωB97M-V": 4.3, "PBE0-D3(BJ)": 3.9, "r²SCAN-D4": 2.2, "CCSD(T)": 4.6}], "agreement": {"margin": 0.5, "all methods": {"on_each_member's_sign": {"agree": 3, "disagree": 0}, "on_each_pair's_order": {"agree": 2, "disagree": 0, "too_close_to_tell": 1}}, "PBE0-D3(BJ) against ωB97M-V": {"on_each_member's_sign": {"agree": 3, "disagree": 0}, "on_each_pair's_order": {"agree": 2, "disagree": 0, "too_close_to_tell": 1}, "mean_difference": -0.7, "mean_absolute_difference_as_percent_of_the_mean_size": 11.9, "mean_absolute_difference_in_changes_between_members_as_percent_of_their_mean_size": 65.4}, "r²SCAN-D4 against ωB97M-V": {"on_each_member's_sign": {"agree": 3, "disagree": 0}, "on_each_pair's_order": {"agree": 2, "disagree": 0, "too_close_to_tell": 1}, "mean_difference": -1.8, "mean_absolute_difference_as_percent_of_the_mean_size": 30.7, "mean_absolute_difference_in_changes_between_members_as_percent_of_their_mean_size": 19.2}, "CCSD(T) against ωB97M-V": {"on_each_member's_sign": {"agree": 3, "disagree": 0}, "on_each_pair's_order": {"agree": 2, "disagree": 0, "too_close_to_tell": 1}, "mean_difference": 0.567, "mean_absolute_difference_as_percent_of_the_mean_size": 9.7, "mean_absolute_difference_in_changes_between_members_as_percent_of_their_mean_size": 30.8}}}, {"quantity": "log₁₀ K of exchange, with no outer waters", "methods_and_checks": ["Single points in def2-TZVPD and SMD water, with any CCSD(T) in a local approximation (DLPNO) and near its basis limit, on B3LYP-D4's structures and vibrations of the lowest forms that a learned potential proposed, at 25 °C. Each species' form was chosen by ωB97M-V, allowing for outer waters, and so needn't be its lowest without them, or in another method. We found too few measured constants of this sort to check it. As a rough guide, this is the check of our binding constants. Against 553 binding constants that were measured, or follow from measured constants, ωB97M-V's values with no outer waters were 9.3 powers of ten off on average (185% of their mean size), with a mean error of +9.3.", {"for": ["Ti"], "about": "The local approximation can err more for a metal's oxo ions than for other species. On seven such reactions it was within 0.04 eV of canonical CCSD(T) for four, and off by 1.0, 2.2 and 2.3 powers of ten for the rest, the last being for HMnO₄'s pKa with no outer waters, which it puts at −2.0 against the canonical −4.3 (about 50% off)."}], "members": [{"member": "Ti", "note": "[Ti(OH)₄(H₂O)₂] + H₂NSO₃⁻ + H⁺ ⇌ [Ti(H₂NSO₃)(OH)₃(H₂O)₂] + H₂O.", "ωB97M-V": 1.6, "PBE0-D3(BJ)": 5.3, "r²SCAN-D4": 3.6, "LC-ωPBE-D3(BJ)": 5.3, "CCSD(T)": 4.3}, {"member": "Zr", "note": "[Zr(OH)₄(H₂O)₂] + H₂NSO₃⁻ + H⁺ ⇌ [Zr(H₂NSO₃)(OH)₃(H₂O)₃].", "ωB97M-V": 0.7, "PBE0-D3(BJ)": 3.2, "r²SCAN-D4": 3.0, "LC-ωPBE-D3(BJ)": 2.8, "CCSD(T)": 2.6}, {"member": "Hf", "note": "[Hf(OH)₄(H₂O)₂] + H₂NSO₃⁻ + H⁺ ⇌ [Hf(H₂NSO₃)(OH)₃(H₂O)₂] + H₂O.", "ωB97M-V": 4.7, "PBE0-D3(BJ)": 8.1, "r²SCAN-D4": 6.6, "LC-ωPBE-D3(BJ)": 7.8, "CCSD(T)": 6.6}], "agreement": {"margin": 0.5, "all methods": {"on_each_member's_sign": {"agree": 3, "disagree": 0}, "on_each_pair's_order": {"agree": 3, "disagree": 0}}, "PBE0-D3(BJ) against ωB97M-V": {"on_each_member's_sign": {"agree": 3, "disagree": 0}, "on_each_pair's_order": {"agree": 3, "disagree": 0}, "mean_difference": 3.2, "mean_absolute_difference_as_percent_of_the_mean_size": 137.1, "mean_absolute_difference_in_changes_between_members_as_percent_of_their_mean_size": 30.0}, "r²SCAN-D4 against ωB97M-V": {"on_each_member's_sign": {"agree": 3, "disagree": 0}, "on_each_pair's_order": {"agree": 3, "disagree": 0}, "mean_difference": 2.07, "mean_absolute_difference_as_percent_of_the_mean_size": 88.6, "mean_absolute_difference_in_changes_between_members_as_percent_of_their_mean_size": 10.0}, "LC-ωPBE-D3(BJ) against ωB97M-V": {"on_each_member's_sign": {"agree": 3, "disagree": 0}, "on_each_pair's_order": {"agree": 3, "disagree": 0}, "mean_difference": 2.97, "mean_absolute_difference_as_percent_of_the_mean_size": 127.1, "mean_absolute_difference_in_changes_between_members_as_percent_of_their_mean_size": 40.0}, "CCSD(T) against ωB97M-V": {"on_each_member's_sign": {"agree": 3, "disagree": 0}, "on_each_pair's_order": {"agree": 3, "disagree": 0}, "mean_difference": 2.17, "mean_absolute_difference_as_percent_of_the_mean_size": 92.9, "mean_absolute_difference_in_changes_between_members_as_percent_of_their_mean_size": 20.0}}}, {"quantity": "the product's shortest bond from the centre to that ligand, in Å", "methods_and_checks": ["B3LYP-D4 in C-PCM water, with no outer waters. Each species' form was chosen by ωB97M-V, allowing for outer waters, and so needn't be its lowest without them, or in another method."], "members": [{"member": "Ti", "note": "In [Ti(H₂NSO₃)(OH)₃(H₂O)₂].", "B3LYP-D4": 2.539}, {"member": "Zr", "note": "In [Zr(H₂NSO₃)(OH)₃(H₂O)₃].", "B3LYP-D4": 2.299}, {"member": "Hf", "note": "In [Hf(H₂NSO₃)(OH)₃(H₂O)₂].", "B3LYP-D4": 2.229}]}]}